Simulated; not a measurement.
{"formula": "Sr3Ac2N4", "space_group": "C2/m", "property": "Bader charges", "method": {"name": "r²SCAN, with Bader's analysis of the density", "program": "our DFT code", "known_error": "In our tests on over 100 crystals, our DFT code's and VASP's mean charges of an element differed by 0.01 e in the median, and by about 0.3 e at most, in perchlorates, where our DFT code's match a calculation with all the electrons."}, "notes": ["Sites are numbered by element in the order of the structure's list, and are given only where an element's atoms differ by 0.05 e or more.", "A Bader charge is not an oxidation state: in a salt it's usually smaller, and in an alloy it also counts how the atoms share the space.", "Our own script averages the atoms' charges, and gives any maximum of the density on a bond between two like atoms of a non-metal or metalloid to those atoms.", "Electrons between the atoms, as in an electride, count as an atom's unless the density has a maximum there.", "The values leave out spin–orbit coupling."], "caution": "The crystal's structure or ground state is in some doubt; see the notes after the results.", "structure": {"cell": {"a": 12.695, "b": 3.802, "c": 9.525, "beta": 119.05}, "sites": [["Sr", "2a", 0, 0, 0], ["Sr", "4i", 0.2147, 0, 0.8302], ["Ac", "4i", 0.3993, 0, 0.6239], ["N", "4i", 0.1931, 0, 0.316], ["N", "4i", 0.4051, 0, 0.1181]], "relaxed_in": "r²SCAN", "starting_structure": "a calculated one from the Alexandria database"}, "values": {"mean_charges_e": {"Sr": 1.4, "Ac": 1.66, "N": -1.88}, "charges_of_unlike_sites_e": {"N1": -1.83, "N2": -1.93}, "mean_basin_volumes_Å3": {"Sr": 19.3, "Ac": 30.7, "N": 20.5}}, "ground_state": {"method": "r²SCAN", "program": "our DFT code", "energy_above_hull_meV_per_atom": 49, "magnetic_order": "none"}, "notes_on_the_results": {"notes": ["The remaining notes are on the crystal's structure and ground state.", "The ground state's bands, in r²SCAN, touch or overlap only slightly, and that functional can close a real gap.", "Spin–orbit coupling takes the ground state's density of states at the Fermi level from 0.18 to 0.07 per eV per atom."]}, "run_times": {"this_property": ["Our DFT code, r²SCAN single point with Bader charges (9 atoms, 480 k-points): 17 s on 16 vCPUs (Intel Xeon)."]}}